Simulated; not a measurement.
{"formula": "BaFeSi4O10", "space_group": "P4/ncc", "property": "relaxed structure and ground state", "method": {"name": "BLYP", "program": "dft", "in_general": "The crystal is relaxed with density functional theory in a plane-wave PAW code, using BLYP, a GGA functional, with spin. DFT starts from a learned potential's guess (PET-MAD or PET-OMat) where that lies near the starting structure, and from the starting structure too where the guess goes far. A few collinear magnetic orders are tried wherever a moment survives, and the relaxation keeps the starting symmetry unless such an order lowers it. All this is at 0 K, for perfectly ordered crystals, without zero-point energy, spin–orbit coupling, a Hubbard U or long-range dispersion forces."}, "caution": "Some of these results are doubtful; see the notes after them.", "values": {"volume_Å3_per_atom": 15.15, "density_g_per_cm3": 3.19, "formation_energy_eV_per_atom": -2.721, "band_gap_eV": 1.16, "least_direct_gap_eV": 1.17, "magnetic_order": "ferromagnetic", "net_spin_moment_μB_per_formula_unit": 4.0, "largest_atomic_spin_moment_μB": 3.33}, "structure": {"origin_choice": 2, "cell": {"a": 7.627, "c": 16.668}, "sites": [["Ba", "4b", 0.75, 0.25, 0], ["Fe", "4c", 0.25, 0.25, 0.0946], ["Si", "16g", 0.0159, 0.0682, 0.3437], ["O", "8f", 0.5309, 0.4691, 0.25], ["O", "16g", 0.0033, 0.2186, 0.8613], ["O", "16g", 0.0217, 0.1163, 0.0934]], "relaxed_in": "BLYP", "starting_structure": "a measured one from the Crystallography Open Database", "before_relaxation": {"space_group": "P4/ncc", "origin_choice": 2, "cell": {"a": 7.516, "c": 16.077}, "sites": [["Ba", "4b", 0.75, 0.25, 0], ["Fe", "4c", 0.25, 0.25, 0.092], ["Si", "16g", 0.0191, 0.0646, 0.3452], ["O", "8f", 0.5258, 0.4742, 0.25], ["O", "16g", 0.0025, 0.2223, 0.8623], ["O", "16g", 0.0254, 0.1085, 0.09]]}}, "measured": ["Measured at an unlisted temperature: a = 7.516 Å and c = 16.077 Å (Hazen and Burnham, American Mineralogist 59, 1166, 1974; COD 9000418). The relaxed volume is 6.8% larger. In the measured cell, the relaxed fractional coordinates put every atom within 0.09 Å of its measured place."], "notes_on_the_results": {"notes": ["Relaxed BaFeSi₄O₁₀: space group P4/ncc, 64 atoms in the primitive cell, 15.15 Å³ per atom, 3.19 g/cm³", "Neighbours: Ba has 8 O (4 at 2.79 and 4 at 3.02 Å) [4 more O at 3.64 Å]. Fe has 4 O at 2.02 Å [FeO₄ square]. Si has 4 O at 1.61 to 1.66 Å [SiO₄ tetrahedron, angles 105 to 114°]. O1 has 2 Si at 1.63 Å (176° apart). O2 has 2 Si at 1.65 and 1.66 Å (151° apart) and 1 Ba at 3.02 Å. O3 has 1 Si at 1.61 Å, 1 Fe at 2.02 Å (Si–O–Fe 133°) and 1 Ba at 2.79 Å. The shortest Si–Si distance is 3.20 Å, Fe–Si 3.33 Å and Ba–Si 3.58 Å.", "Formation energy: −2.721 eV per atom, from bcc Ba (space group Im-3m), ferromagnetic bcc Fe (space group Im-3m), Si (space group Fd-3m) and O₂ molecules.", "Magnetism: undecided, since the lowest states are too close to rank with confidence. One has opposed spins and no net moment, and the results here are for another, which is ferromagnetic, with a net moment of 4.00 μB per formula unit (μ₀M = 0.192 T). The moments within atomic spheres, whose radii are about 0.4 of each atom's shortest bond and so grow with it, are Fe 3.33, O3 0.06 μB.", "No state is clearly lower than this one, of those found from seven collinear starts. On the structure relaxed from parallel spins, rougher runs with fewer k-points give the states these energies in meV per Fe, by the share of Fe–Fe pairs that are opposed: half at 6.25 Å and half at 7.48 Å, −0.1; none at 6.25 Å and all at 7.48 Å, −0.1; parallel, 0; all at 6.25 Å and all at 7.48 Å, +0.2. With each relaxed and with the full k-points, the lowest of them lies 0.1 meV per Fe below this state, which is too little to count. The list leaves out further states, from +0.2 up.", "Band gap (BLYP): 1.16 eV, indirect, from Γ to X. Both edges belong to the minority spin. The least direct gap within one spin is 1.17 eV, at a point near k = (0.25, 0.08, 0). Here k is in the reciprocal axes of the conventional cell."]}, "run_times": {"this_calculation": ["The learned potential PET-OMat, first guess at the structure, which DFT may not use (64 atoms): 10 s on 4 vCPUs (AMD EPYC).", "BLYP single point, 4 runs (spin-polarised): from 18 s (64 atoms, 18 k-points) to 33 s (64 atoms, 75 k-points) on 16 vCPUs (AMD EPYC), summing to 96 s.", "BLYP single point, 6 runs (64 atoms, 8 k-points, light settings): from 13 s to 29 s (spin-polarised) on 4 vCPUs (AMD EPYC), summing to 2.3 min.", "BLYP relaxation (64 atoms, 18 k-points, spin-polarised, 6 steps): 33 s on 16 vCPUs (AMD EPYC).", "BLYP single point with band energies, 2 runs (64 atoms, 75 k-points, spin-polarised): 37 s (bands at 16 k-points) and 39 s (bands at 15 k-points) on 16 vCPUs (AMD EPYC).", "Together these used 64 vCPU-minutes."]}}